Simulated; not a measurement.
{"molecule": "BH2(OtBu)", "what": "How (tert-butoxy)borane ionises, takes up an electron and breaks into ions, in the gas", "formula": "C4H11BO", "ligands": {"OtBu": "tert-butoxo"}, "about": "Each species is calculated as one molecule in vacuum, in its lowest form found. Molecules are chosen to fill series, and some have never been made.", "series": ["The ions of MH2(OtBu), in the gas", "The ions of B(OtBu)X2, in the gas", "The ions of BH2X, in the gas", "Ions by the loss of H from MH2(OtBu), in the gas", "Ions by the loss of X from B(OtBu)X2, in the gas", "Ions by the loss of H from BH2X, in the gas", "Ions by the loss of OtBu from MH2(OtBu), in the gas", "Ions by the loss of OtBu from B(OtBu)X2, in the gas", "Ions by the loss of X from BH2X, in the gas"], "method": {"program": "PySCF 2.15.1, with density fitting. Our own code converges most of its orbitals, by direct minimisation, moves the atoms, and does some of its sums in a faster order.", "structures": "Relaxed in ωB97X-D3(BJ) and def2-TZVP (def2-SVP on C and H past 12 atoms), with core potentials beyond Kr, and with diffuse s and p functions for an anion. Differences of its forces gave the harmonic vibrations. Hirshfeld's charges and spins rest on spherical, spin-restricted Hartree–Fock atoms in their ground configurations, with fractional fillings.", "search": "A neutral's shapes, conformers and spins were searched with the learned potential OrbMol-v2, and then with DFT. Each ion was relaxed in its likely spins, first in def2-SVP, from the neutral's structure, from forms that the potential proposed and, with up to 8 atoms, from stretched and bent ones. It's the lowest form that any start reached, even if its bonds changed. Other isomers weren't searched for, and may lie lower.", "energies": "Differences of single points on those structures, with all electrons and scalar relativity (X2C), in x2c-TZVPPall with diffuse s, p and d functions (on H, x2c-TZVPall with a diffuse s). Each electronic state is the lowest found in ωB97X-D3(BJ), and the other methods start from it. Open shells are unrestricted, and so is a singlet where that was found to lower it. The main method is ωB97M-V, whose VV10 term is added after convergence, and B2GP-PLYP is a double hybrid. Each species has the spin that is lowest in ωB97M-V, unless all three other functionals put another lower. PBE0, and r²SCAN more so, tend to spread a hole or an extra electron too widely, which makes such ions too stable. An anion counts only if it holds its electron, in ωB97M-V and at its own structure, since the energy of one that doesn't depends on the basis.", "CCSD(T)": "On BHandHLYP's determinant of the same state, in x2c-QZVPPall with diffuse s to f functions (on H, x2c-TZVPPall with diffuse s and p). The empty orbitals are cut to the natural ones with fillings over about 10⁻⁴, and MP2 adds the rest. The valence is correlated, with the outer core of groups 1 to 12 and the filled d shell of groups 13 and 14. It isn't extrapolated to a complete basis.", "shared_terms": "Every method's value includes the same spin–orbit shift, from two-component X2C with Boettger's screening, in a split-valence basis, with 30% exact and 70% non-collinear Slater exchange, whose spin part is scaled where a transition metal's spin would otherwise change. In tests that scaling itself lowered a state by up to 0.14 eV (2% of an ionisation energy), and which states had it isn't recorded. The shift can also miss much of a degenerate level's lowering, which matters most in small radicals of heavy metals. Adiabatic values and thresholds are for 0 K, with the same unscaled zero-point energies. Vertical ones have none. An affinity is positive where the anion lies below the neutral.", "neutrals_whose_search_was_refined_in_PBE0-D3(BJ)_in_dft": ["BH2(OtBu)", "BH(OtBu)", "BH2", "OtBu"]}, "checks_against_measurements": ["On 58 measured vertical ionisation energies of main-group molecules (all closed-shell, and mostly halides, hydrides and organics), ωB97M-V is off by a mean of 0.14 eV (1.3%), which passes the limit of 3% that was set beforehand, as do its trends. It had no case like this one, so this counts as unchecked.", "On 34 measured adiabatic ionisation energies of main-group molecules (mostly small hydrides, halides and alkyls, and none of Ga, In, Sn or Zn), ωB97M-V is off by a mean of 0.16 eV (1.6%), which passes the limit of 3% that was set beforehand, as do its trends. It had no case like this one, so this counts as unchecked.", "On 16 measured thresholds of dissociative ionisation (of halomethanes, three hydrides and three carbonyls), ωB97M-V is off by a mean of 0.25 eV (2.1%), which passes the limit of 3% that was set beforehand, as do its trends. It had no case like this one, so this counts as unchecked.", "Vertical affinities and the other thresholds have no check of their own."], "check_of_the_search": "120 of these molecules, of up to 25 atoms, were drawn at random and calculated again from other starts, with twice the search. Of 63 main-group ones, 59 kept their ionisation energies and adiabatic affinity within 0.05 eV (about 0.5% of an ionisation energy), and in 1 a value changed by over 0.2 eV or only one search found the ion. Of 57 with a transition metal, 54 kept their ionisation energies and adiabatic affinity within 0.05 eV (about 0.5% of an ionisation energy), and in none a value changed by over 0.2 eV or only one search found the ion.", "check_in_a_second_code": "Psi4 1.11 repeated ωB97M-V's single points for 56 small molecules drawn at random, from its own first guess and with no search for the electronic state. Of 99 adiabatic ionisation energies and affinities, 88 agree within 0.02 eV (about 0.2% of an ionisation energy, or 1% of an affinity), and 9 differ by over 0.1 eV. In 8 of those Psi4's total energies are the higher, as they would be if it stopped in a higher state. The median difference is 0.3 meV. ", "doubts": ["Some of these results are doubtful; see the notes after them."], "ionisation": {"vertical_ionisation_energy": {"eV": {"ωB97M-V": 10.48, "PBE0-D3(BJ)": 10.19, "r²SCAN-D4": 9.93, "B2GP-PLYP-D3(BJ)": 10.59, "CCSD(T)": 10.72}, "agreement": "They agree on its sign, and span 0.79 eV (8% of ωB97M-V's).", "of_which_eV": {"spin–orbit": 0.0}}, "adiabatic_ionisation_energy": {"eV": {"ωB97M-V": 9.73, "PBE0-D3(BJ)": 9.52, "r²SCAN-D4": 9.31, "B2GP-PLYP-D3(BJ)": 9.81, "CCSD(T)": 9.94}, "agreement": "They agree on its sign, and span 0.63 eV (6% of ωB97M-V's).", "of_which_eV": {"zero-point": -0.18, "spin–orbit": 0.0}}, "the_ion's_relaxation_from_the_neutral's_structure_in_ωB97M-V_eV": -0.57, "the_orbital_that_is_emptied_in_ωB97M-V": {"percent_on": {"O 2p": 36, "H 1s": 28, "C 2p": 23, "B 2p": 7}, "rms_radius_Å": 1.9, "without_that_electron_it_is_a": "doublet"}}, "attachment": {"notes": ["At the neutral's structure, BH2(OtBu)⁻ isn't bound in these calculations, so no vertical affinity is given.", "No form of BH2(OtBu)⁻ was found that holds its electron and lies less than 1 eV above BH2(OtBu), in ωB97X-D3(BJ) and without zero-point energy."]}, "breaking": {"a_threshold_is": "The least energy that an electron has to bring, for two parts at rest in their lowest forms. An ion can appear later than that, since no barrier or rate of breaking is calculated, and attachment happens only at the molecule's resonances, which aren't calculated either. A negative threshold means that the step gives out energy. To break a bond into neutrals or an ion pair, an electron usually has to excite the molecule first, which can take several eV more than the energy given. Only the breaks that are listed were calculated, and another, such as one within a ligand or the loss of H2 or HX, may need less.", "breaks": [{"parts": [{"species": "BH(OtBu)", "name": "(tert-butoxo)hydridoboron", "spins": {"BH(OtBu)": "doublet", "BH(OtBu)⁺": "singlet", "BH(OtBu)⁻": "singlet"}, "in_ωB97M-V_eV": {"adiabatic ionisation energy": 5.63, "adiabatic electron affinity": 0.08}}, {"species": "H", "name": "hydrogen atom", "spins": {"H": "doublet", "H⁺": "singlet", "H⁻": "singlet"}, "in_ωB97M-V_eV": {"adiabatic ionisation energy": 13.45, "adiabatic electron affinity": 0.76}}], "thresholds": [{"bond dissociation energy at 0 K": "BH2(OtBu) → BH(OtBu) + H", "eV": {"ωB97M-V": 4.43, "PBE0-D3(BJ)": 4.19, "r²SCAN-D4": 4.16, "B2GP-PLYP-D3(BJ)": 4.31, "CCSD(T)": 4.39}, "agreement": "They agree on its sign, and span 0.27 eV (6% of ωB97M-V's).", "of_which_eV": {"zero-point": -0.31, "spin–orbit": 0.0}}, {"dissociative ionisation": "e⁻ + BH2(OtBu) → BH(OtBu)⁺ + H + 2 e⁻", "eV": {"ωB97M-V": 10.06, "PBE0-D3(BJ)": 10.09, "r²SCAN-D4": 10.08, "B2GP-PLYP-D3(BJ)": 9.99, "CCSD(T)": 10.17}, "agreement": "They agree on its sign, and span 0.18 eV (2% of ωB97M-V's).", "of_which_eV": {"zero-point": -0.3, "spin–orbit": 0.0}, "dissociation_energy_of_BH2(OtBu)⁺_into_these_in_ωB97M-V_eV": 0.33}, {"dissociative ionisation": "e⁻ + BH2(OtBu) → BH(OtBu) + H⁺ + 2 e⁻", "eV": {"ωB97M-V": 17.88, "PBE0-D3(BJ)": 17.83, "r²SCAN-D4": 17.76, "B2GP-PLYP-D3(BJ)": 17.89, "CCSD(T)": 17.99}, "agreement": "They agree on its sign, and span 0.23 eV (1% of ωB97M-V's).", "of_which_eV": {"zero-point": -0.31, "spin–orbit": 0.0}, "dissociation_energy_of_BH2(OtBu)⁺_into_these_in_ωB97M-V_eV": 8.15}, {"dissociative attachment": "e⁻ + BH2(OtBu) → BH(OtBu)⁻ + H", "eV": {"ωB97M-V": 4.35, "PBE0-D3(BJ)": 4.29, "r²SCAN-D4": 4.29}, "of_which_eV": {"zero-point": -0.37, "spin–orbit": 0.0}}, {"dissociative attachment": "e⁻ + BH2(OtBu) → BH(OtBu) + H⁻", "eV": {"ωB97M-V": 3.67, "PBE0-D3(BJ)": 3.61, "r²SCAN-D4": 3.48, "B2GP-PLYP-D3(BJ)": 3.8, "CCSD(T)": 3.67}, "agreement": "They agree on its sign, and span 0.32 eV (9% of ωB97M-V's).", "of_which_eV": {"zero-point": -0.31, "spin–orbit": 0.0}}, {"ion pair": "e⁻ + BH2(OtBu) → BH(OtBu)⁺ + H⁻ + e⁻", "eV": {"ωB97M-V": 9.3, "PBE0-D3(BJ)": 9.51, "r²SCAN-D4": 9.4, "B2GP-PLYP-D3(BJ)": 9.48, "CCSD(T)": 9.45}, "agreement": "They agree on its sign, and span 0.21 eV (2% of ωB97M-V's).", "of_which_eV": {"zero-point": -0.3, "spin–orbit": 0.0}}]}, {"parts": [{"species": "BH2", "name": "boron dihydride", "spins": {"BH2": "doublet", "BH2⁺": "singlet", "BH2⁻": "triplet"}, "in_ωB97M-V_eV": {"adiabatic ionisation energy": 8.16, "adiabatic electron affinity": 0.27}}, {"species": "OtBu", "name": "tert-butoxyl radical", "spins": {"OtBu": "doublet", "OtBu⁺": "singlet", "OtBu⁻": "singlet"}, "in_ωB97M-V_eV": {"adiabatic electron affinity": 1.78}, "notes": ["OtBu⁺ has 1 stretched or broken C–C bond (2.40 Å) and 1 new C–O contact at a bonding distance (1.47 Å).", "In the search's def2-SVP, the lowest form with the neutral's bonds is a triplet 3.6 eV higher, which may not be a minimum."]}], "thresholds": [{"bond dissociation energy at 0 K": "BH2(OtBu) → BH2 + OtBu", "eV": {"ωB97M-V": 6.06, "r²SCAN-D4": 5.71, "B2GP-PLYP-D3(BJ)": 6.0, "CCSD(T)": 6.06}, "of_which_eV": {"zero-point": -0.3, "spin–orbit": 0.0}}, {"dissociative ionisation": "e⁻ + BH2(OtBu) → BH2⁺ + OtBu + 2 e⁻", "eV": {"ωB97M-V": 14.22, "PBE0-D3(BJ)": 14.26, "r²SCAN-D4": 14.26, "B2GP-PLYP-D3(BJ)": 14.2, "CCSD(T)": 14.27}, "agreement": "They agree on its sign, and span 0.07 eV (0% of ωB97M-V's).", "of_which_eV": {"zero-point": -0.22, "spin–orbit": 0.0}, "dissociation_energy_of_BH2(OtBu)⁺_into_these_in_ωB97M-V_eV": 4.48}, {"dissociative ionisation": "e⁻ + BH2(OtBu) → BH2 + OtBu⁺ (rearranged) + 2 e⁻", "eV": {"ωB97M-V": 11.88, "PBE0-D3(BJ)": 11.74, "r²SCAN-D4": 11.64, "B2GP-PLYP-D3(BJ)": 11.81, "CCSD(T)": 11.98}, "agreement": "They agree on its sign, and span 0.34 eV (3% of ωB97M-V's).", "of_which_eV": {"zero-point": -0.25, "spin–orbit": 0.0}, "dissociation_energy_of_BH2(OtBu)⁺_into_these_in_ωB97M-V_eV": 2.15}, {"dissociative attachment": "e⁻ + BH2(OtBu) → BH2⁻ + OtBu", "eV": {"ωB97M-V": 5.79, "PBE0-D3(BJ)": 5.43, "r²SCAN-D4": 5.22, "B2GP-PLYP-D3(BJ)": 5.85, "CCSD(T)": 5.8}, "agreement": "They agree on its sign, and span 0.63 eV (11% of ωB97M-V's).", "of_which_eV": {"zero-point": -0.32, "spin–orbit": 0.0}}, {"dissociative attachment": "e⁻ + BH2(OtBu) → BH2 + OtBu⁻", "eV": {"ωB97M-V": 4.28, "PBE0-D3(BJ)": 4.17, "r²SCAN-D4": 4.0, "B2GP-PLYP-D3(BJ)": 4.17, "CCSD(T)": 4.17}, "agreement": "They agree on its sign, and span 0.28 eV (7% of ωB97M-V's).", "of_which_eV": {"zero-point": -0.35, "spin–orbit": 0.0}}, {"ion pair": "e⁻ + BH2(OtBu) → BH2⁻ + OtBu⁺ (rearranged) + e⁻", "eV": {"ωB97M-V": 11.62, "PBE0-D3(BJ)": 11.34, "r²SCAN-D4": 11.15, "B2GP-PLYP-D3(BJ)": 11.66, "CCSD(T)": 11.72}, "agreement": "They agree on its sign, and span 0.57 eV (5% of ωB97M-V's).", "of_which_eV": {"zero-point": -0.28, "spin–orbit": 0.0}}]}], "notes": ["In ωB97M-V the lowest dissociative ionisation here is e⁻ + BH2(OtBu) → BH(OtBu)⁺ + H + 2 e⁻, at 10.06 eV. It's the lowest in the other methods too.", "In ωB97M-V the lowest dissociative attachment here is e⁻ + BH2(OtBu) → BH(OtBu) + H⁻, at 3.67 eV. It's the lowest in the other methods too."]}, "structures": [{"species": "BH2(OtBu)", "spin": "singlet", "in_ωB97X-D3(BJ)": {"parts": [{"part": "B", "count": 1, "Hirshfeld_charge_e": 0.17}, {"part": "H", "count": 2, "distances_Å": {"B–H": 1.201}, "Hirshfeld_charge_e": -0.07}, {"part": "OtBu", "count": 1, "distances_Å": {"B–O": 1.343}, "Hirshfeld_charge_e": -0.03}], "angles_degrees": {"H–B–H": [121], "H–B–O": [116, 122]}, "zero_point_energy_eV": 4.048, "atoms_Å": "B 0.000 0.000 0.000; H -0.914 0.372 0.685; H 0.680 -0.942 0.319; C 2.633 0.517 -1.392; C 1.277 0.380 -2.083; C 1.125 1.423 -3.189; C 1.068 -1.029 -2.634; O 0.219 0.688 -1.133; H 2.745 -0.224 -0.587; H 3.446 0.361 -2.118; H 2.741 1.525 -0.961; H 1.234 2.436 -2.775; H 0.130 1.345 -3.651; H 1.889 1.275 -3.968; H 1.818 -1.248 -3.410; H 0.067 -1.118 -3.085; H 1.166 -1.784 -1.840"}}, {"species": "BH2(OtBu)⁺", "spin": "doublet", "⟨S²⟩_in_ωB97M-V": 0.76, "starts_relaxed": {"by the learned potential": 26, "by DFT": 2}, "in_ωB97X-D3(BJ)": {"parts": [{"part": "B", "count": 1, "Hirshfeld_charge_e": 0.34, "Hirshfeld_spin": 0.1}, {"part": "H", "count": 2, "distances_Å": {"B–H": 1.222}, "Hirshfeld_charge_e": 0.07, "Hirshfeld_spin": 0.16}, {"part": "OtBu", "count": 1, "distances_Å": {"B–O": 1.286}, "Hirshfeld_charge_e": 0.52, "Hirshfeld_spin": 0.58}], "angles_degrees": {"H–B–H": [117], "H–B–O": [121, 122]}, "zero_point_energy_eV": 3.867, "atoms_Å": "B 0.000 0.000 0.000; H 1.091 -0.543 0.095; H -0.146 0.799 -0.916; C -2.466 -1.518 2.238; C -2.000 -0.111 1.915; C -3.068 0.745 1.235; C -1.274 0.592 3.044; O -0.967 -0.288 0.797; H -1.643 -2.130 2.633; H -2.906 -2.008 1.358; H -3.241 -1.442 3.016; H -3.867 0.895 1.978; H -3.499 0.236 0.362; H -2.675 1.730 0.946; H -0.445 -0.019 3.429; H -0.901 1.580 2.735; H -1.993 0.742 3.864"}}], "notes_on_the_results": {"doubts": ["The singlet of BH2⁻ lies too close to its triplet to be sure of its spin."]}, "run_times": ["ωB97X-D3(BJ) relaxations of a neutral species, with its vibrations, and its single points in four functionals and with spin–orbit coupling, and its ions at that structure, its Hartree–Fock orbitals and its dipole in small fields, in PySCF, 2 runs (16 to 17 atoms): 321 to 360 s each on 8 vCPUs (AMD EPYC, Intel Xeon).", "CCSD(T) in a quadruple-zeta basis, in PySCF, 8 runs (16 to 17 atoms): 131 to 1,640 s each on 16 vCPUs (AMD EPYC, Intel Xeon).", "search over the ions' shapes, conformers and spins, with the learned potential OrbMol-v2, 4 runs (3 to 17 atoms): 17 to 132 s each on 4 vCPUs (AMD EPYC).", "ωB97X-D3(BJ) relaxations of a cation, with its vibrations, and its single points in four functionals and with spin–orbit coupling, in PySCF, 2 runs (16 to 17 atoms): 218 to 494 s each on 8 vCPUs (AMD EPYC).", "ωB97X-D3(BJ) relaxations of an anion, in PySCF (17 atoms): 123 s on 8 vCPUs (AMD EPYC).", "ωB97X-D3(BJ) relaxations of an anion, with its vibrations, and its single points in four functionals and with spin–orbit coupling, in PySCF (16 atoms): 500 s on 8 vCPUs (AMD EPYC).", "ωB97X-D3(BJ) relaxations of a neutral species, with its vibrations, and its single points in four functionals and with spin–orbit coupling, and its ions at that structure, its Hartree–Fock orbitals and its dipole in small fields, in PySCF, 3 runs (1 to 14 atoms): 6 to 989 s each on 4 vCPUs (AMD EPYC).", "CCSD(T) in a quadruple-zeta basis, in PySCF, 6 runs (1 to 3 atoms): 4 to 11 s each on 4 vCPUs (AMD EPYC).", "ωB97X-D3(BJ) relaxations of a cation, with its vibrations, and its single points in four functionals and with spin–orbit coupling, in PySCF, 3 runs (1 to 14 atoms): 4 to 421 s each on 4 vCPUs (AMD EPYC, Intel Xeon).", "ωB97X-D3(BJ) relaxations of an anion, with its vibrations, and its single points in four functionals and with spin–orbit coupling, in PySCF, 3 runs (1 to 14 atoms): 4 to 438 s each on 4 vCPUs (AMD EPYC).", "CCSD(T) in a quadruple-zeta basis, in PySCF, 6 runs (14 atoms): 158 to 651 s each on 8 vCPUs (AMD EPYC)."]}